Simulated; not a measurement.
{"series": "The ions of HfCl3X, in the gas", "what_changes": "the ligand X", "about": "These values are gathered from the members' own records, and the series may have further members that aren't given here. A pair of members is compared in the methods that have both. The methods disagree on it if two put it in opposite orders, each by more than any stated margin, and it's otherwise too close to tell if one is within that margin. Signs are counted likewise. A percentage is null where the mean size is within the margin. Agreement between methods doesn't show that they're right.", "quantities": [{"quantity": "the vertical ionisation energy, in eV", "methods_and_checks": ["Single points in PySCF, in a triple-zeta basis with diffuse functions (quadruple zeta for CCSD(T)), on ωB97X-D3(BJ) structures, with a shared spin–orbit shift and, unless the value is vertical, zero-point energy. A member may never have been made. The check that follows covers only the members that are marked as within it. On 24 measured vertical ionisation energies of transition metals' compounds (d⁰ and d¹⁰ halides and oxides, metallocenes and two carbonyls), ωB97M-V is off by a mean of 0.22 eV (2.3%), which passes the limit of 5% that was set beforehand, as do its trends."], "members": [{"member": "HfCpCl3 (X = Cp)", "ωB97M-V": 9.82, "PBE0-D3(BJ)": 9.59, "r²SCAN-D4": 9.39, "B2GP-PLYP-D3(BJ)": 9.8}, {"member": "HfHCl3 (X = H)", "ωB97M-V": 11.76, "PBE0-D3(BJ)": 11.42, "r²SCAN-D4": 11.23, "B2GP-PLYP-D3(BJ)": 11.49, "CCSD(T)": 11.58}, {"member": "HfMeCl3 (X = Me)", "ωB97M-V": 10.79, "PBE0-D3(BJ)": 10.6, "r²SCAN-D4": 10.44, "B2GP-PLYP-D3(BJ)": 10.66, "CCSD(T)": 10.72}, {"member": "HfEtCl3 (X = Et)", "ωB97M-V": 9.96, "PBE0-D3(BJ)": 9.79, "r²SCAN-D4": 9.64, "B2GP-PLYP-D3(BJ)": 9.89, "CCSD(T)": 9.96}, {"member": "Hf(iPr)Cl3 (X = iPr, isopropyl)", "ωB97M-V": 9.4, "PBE0-D3(BJ)": 9.23, "r²SCAN-D4": 9.09, "B2GP-PLYP-D3(BJ)": 9.35, "CCSD(T)": 9.44}, {"member": "Hf(tBu)Cl3 (X = tBu, tert-butyl)", "ωB97M-V": 9.0, "PBE0-D3(BJ)": 8.84, "r²SCAN-D4": 8.7, "B2GP-PLYP-D3(BJ)": 8.96}, {"member": "Hf(CH2tBu)Cl3 (X = CH2tBu, neopentyl)", "ωB97M-V": 9.72, "PBE0-D3(BJ)": 9.5, "r²SCAN-D4": 9.35, "B2GP-PLYP-D3(BJ)": 9.63}, {"member": "Hf(CH2SiMe3)Cl3 (X = CH2SiMe3, trimethylsilylmethyl)", "ωB97M-V": 9.8, "PBE0-D3(BJ)": 9.53, "r²SCAN-D4": 9.34, "B2GP-PLYP-D3(BJ)": 9.73}, {"member": "Hf(CH2Ph)Cl3 (X = CH2Ph, benzyl)", "note": "Hf(CH2Ph)Cl3 has 1 further Hf–C contact at a bonding distance (2.53 Å).", "ωB97M-V": 8.59, "PBE0-D3(BJ)": 8.44, "r²SCAN-D4": 8.34, "B2GP-PLYP-D3(BJ)": 8.58}, {"member": "Hf(CF3)Cl3 (X = CF3, trifluoromethyl)", "note": "ωB97M-V probably spreads the hole over the fluorines too widely. For 112 smaller fluorides where r²SCAN is similarly low, its vertical ionisation energy was a median 0.31 eV (2%) below CCSD(T)'s, and mostly 0.1 to 0.5 eV.", "ωB97M-V": 11.37, "PBE0-D3(BJ)": 11.14, "r²SCAN-D4": 10.81, "B2GP-PLYP-D3(BJ)": 11.32}, {"member": "Hf(vinyl)Cl3 (X = vinyl, vinyl)", "ωB97M-V": 10.5, "PBE0-D3(BJ)": 10.35, "r²SCAN-D4": 10.17, "B2GP-PLYP-D3(BJ)": 10.54, "CCSD(T)": 10.71}, {"member": "HfPhCl3 (X = Ph)", "ωB97M-V": 9.41, "PBE0-D3(BJ)": 9.35, "r²SCAN-D4": 9.27, "B2GP-PLYP-D3(BJ)": 9.48}, {"member": "Hf(SiH3)Cl3 (X = SiH3, silyl)", "ωB97M-V": 9.81, "PBE0-D3(BJ)": 9.61, "r²SCAN-D4": 9.51, "B2GP-PLYP-D3(BJ)": 9.66, "CCSD(T)": 9.73}, {"member": "Hf(SiMe3)Cl3 (X = SiMe3, trimethylsilyl)", "ωB97M-V": 8.68, "PBE0-D3(BJ)": 8.47, "r²SCAN-D4": 8.34, "B2GP-PLYP-D3(BJ)": 8.58}, {"member": "Hf(SiCl3)Cl3 (X = SiCl3, trichlorosilyl)", "ωB97M-V": 9.92, "PBE0-D3(BJ)": 9.71, "r²SCAN-D4": 9.53, "B2GP-PLYP-D3(BJ)": 9.82}, {"member": "Hf(GeH3)Cl3 (X = GeH3, germyl)", "ωB97M-V": 9.72, "PBE0-D3(BJ)": 9.6, "r²SCAN-D4": 9.52, "B2GP-PLYP-D3(BJ)": 9.66, "CCSD(T)": 9.73}, {"member": "HfFCl3 (X = F)", "ωB97M-V": 12.07, "PBE0-D3(BJ)": 11.61, "r²SCAN-D4": 11.35, "B2GP-PLYP-D3(BJ)": 11.92, "CCSD(T)": 12.15}, {"member": "HfCl4 (X = Cl)", "ωB97M-V": 11.99, "PBE0-D3(BJ)": 11.47, "r²SCAN-D4": 11.15, "B2GP-PLYP-D3(BJ)": 11.83, "CCSD(T)": 12.06}, {"member": "HfCl3Br (X = Br)", "ωB97M-V": 11.28, "PBE0-D3(BJ)": 11.0, "r²SCAN-D4": 10.76, "B2GP-PLYP-D3(BJ)": 11.28, "CCSD(T)": 11.37}, {"member": "HfCl3I (X = I)", "ωB97M-V": 10.18, "PBE0-D3(BJ)": 10.12, "r²SCAN-D4": 10.01, "B2GP-PLYP-D3(BJ)": 10.2, "CCSD(T)": 10.26}, {"member": "HfCl3(NCO) (X = NCO, isocyanato)", "ωB97M-V": 11.5, "PBE0-D3(BJ)": 11.12, "r²SCAN-D4": 10.79, "B2GP-PLYP-D3(BJ)": 11.61, "CCSD(T)": 11.55}, {"member": "HfCl3(NH2) (X = NH2, amido)", "ωB97M-V": 10.46, "PBE0-D3(BJ)": 10.19, "r²SCAN-D4": 9.99, "B2GP-PLYP-D3(BJ)": 10.42, "CCSD(T)": 10.5}, {"member": "HfCl3(NHMe) (X = NHMe, methylamido)", "ωB97M-V": 9.67, "PBE0-D3(BJ)": 9.48, "r²SCAN-D4": 9.33, "B2GP-PLYP-D3(BJ)": 9.68, "CCSD(T)": 9.78}, {"member": "HfCl3(NHtBu) (X = NHtBu, tert-butylamido)", "ωB97M-V": 9.34, "PBE0-D3(BJ)": 9.12, "r²SCAN-D4": 8.98, "B2GP-PLYP-D3(BJ)": 9.36}, {"member": "HfCl3(NMe2) (X = NMe2, dimethylamido)", "ωB97M-V": 9.14, "PBE0-D3(BJ)": 8.97, "r²SCAN-D4": 8.84, "B2GP-PLYP-D3(BJ)": 9.17, "CCSD(T)": 9.28}, {"member": "HfCl3(NEtMe) (X = NEtMe, ethylmethylamido)", "ωB97M-V": 9.04, "PBE0-D3(BJ)": 8.87, "r²SCAN-D4": 8.74, "B2GP-PLYP-D3(BJ)": 9.08}, {"member": "HfCl3(NEt2) (X = NEt2, diethylamido)", "ωB97M-V": 8.96, "PBE0-D3(BJ)": 8.77, "r²SCAN-D4": 8.64, "B2GP-PLYP-D3(BJ)": 8.99}, {"member": "HfCl3(NiPr2) (X = NiPr2, diisopropylamido)", "ωB97M-V": 8.74, "PBE0-D3(BJ)": 8.54, "r²SCAN-D4": 8.41, "B2GP-PLYP-D3(BJ)": 8.76}, {"member": "HfCl3(NC4H8) (X = NC4H8, pyrrolidino)", "ωB97M-V": 8.98, "PBE0-D3(BJ)": 8.81, "r²SCAN-D4": 8.69, "B2GP-PLYP-D3(BJ)": 9.03}, {"member": "HfCl3(NSi2H6) (X = NSi2H6, disilylamido)", "note": "HfCl3(NSi2H6) has 1 further Hf–Si contact at a bonding distance (2.94 Å).", "ωB97M-V": 10.28, "PBE0-D3(BJ)": 9.97, "r²SCAN-D4": 9.76, "B2GP-PLYP-D3(BJ)": 10.32, "CCSD(T)": 10.42}, {"member": "HfCl3(hmds) (X = hmds, bis(trimethylsilyl)amido)", "ωB97M-V": 9.39, "PBE0-D3(BJ)": 9.01, "r²SCAN-D4": 8.78, "B2GP-PLYP-D3(BJ)": 9.43}, {"member": "HfCl3(OH) (X = OH, hydroxo)", "ωB97M-V": 11.66, "PBE0-D3(BJ)": 11.18, "r²SCAN-D4": 10.92, "B2GP-PLYP-D3(BJ)": 11.5, "CCSD(T)": 11.74}, {"member": "HfCl3(OMe) (X = OMe, methoxo)", "ωB97M-V": 11.33, "PBE0-D3(BJ)": 10.83, "r²SCAN-D4": 10.47, "B2GP-PLYP-D3(BJ)": 11.46, "CCSD(T)": 11.49}, {"member": "HfCl3(OEt) (X = OEt, ethoxo)", "ωB97M-V": 11.13, "PBE0-D3(BJ)": 10.66, "r²SCAN-D4": 10.29, "B2GP-PLYP-D3(BJ)": 11.28, "CCSD(T)": 11.32}, {"member": "HfCl3(OiPr) (X = OiPr, isopropoxo)", "ωB97M-V": 10.96, "PBE0-D3(BJ)": 10.52, "r²SCAN-D4": 10.15, "B2GP-PLYP-D3(BJ)": 11.11}, {"member": "HfCl3(OtBu) (X = OtBu, tert-butoxo)", "ωB97M-V": 10.83, "PBE0-D3(BJ)": 10.41, "r²SCAN-D4": 10.06, "B2GP-PLYP-D3(BJ)": 10.95}, {"member": "HfCl3(OCH2CF3) (X = OCH2CF3, 2,2,2-trifluoroethoxo)", "ωB97M-V": 11.67, "PBE0-D3(BJ)": 11.12, "r²SCAN-D4": 10.73, "B2GP-PLYP-D3(BJ)": 11.82}, {"member": "HfCl3(OPh) (X = OPh, phenoxo)", "ωB97M-V": 8.91, "PBE0-D3(BJ)": 8.83, "r²SCAN-D4": 8.73, "B2GP-PLYP-D3(BJ)": 8.98}, {"member": "HfCl3(OSiH3) (X = OSiH3, siloxo)", "ωB97M-V": 11.61, "PBE0-D3(BJ)": 11.0, "r²SCAN-D4": 10.6, "B2GP-PLYP-D3(BJ)": 11.69, "CCSD(T)": 11.77}, {"member": "HfCl3(OSiMe3) (X = OSiMe3, trimethylsiloxo)", "ωB97M-V": 10.66, "PBE0-D3(BJ)": 10.23, "r²SCAN-D4": 9.87, "B2GP-PLYP-D3(BJ)": 10.66}, {"member": "HfCl3(SMe) (X = SMe, methanethiolato)", "ωB97M-V": 9.78, "PBE0-D3(BJ)": 9.65, "r²SCAN-D4": 9.56, "B2GP-PLYP-D3(BJ)": 9.76, "CCSD(T)": 9.87}, {"member": "HfCl3(StBu) (X = StBu, tert-butanethiolato)", "ωB97M-V": 9.35, "PBE0-D3(BJ)": 9.19, "r²SCAN-D4": 9.12, "B2GP-PLYP-D3(BJ)": 9.32}, {"member": "HfCl3(O2CH) (X = O2CH, formato)", "ωB97M-V": 11.54, "PBE0-D3(BJ)": 11.12, "r²SCAN-D4": 10.85, "B2GP-PLYP-D3(BJ)": 11.53, "CCSD(T)": 11.62}, {"member": "HfCl3(OAc) (X = OAc, acetato)", "ωB97M-V": 11.33, "PBE0-D3(BJ)": 10.9, "r²SCAN-D4": 10.58, "B2GP-PLYP-D3(BJ)": 11.33, "CCSD(T)": 11.42}, {"member": "HfCl3(acac) (X = acac, acetylacetonato)", "ωB97M-V": 9.76, "PBE0-D3(BJ)": 9.53, "r²SCAN-D4": 9.26, "B2GP-PLYP-D3(BJ)": 9.79}, {"member": "HfCl3(Me-amd) (X = Me-amd, N,N'-dimethylacetamidinato)", "ωB97M-V": 8.68, "PBE0-D3(BJ)": 8.51, "r²SCAN-D4": 8.38, "B2GP-PLYP-D3(BJ)": 8.74}, {"member": "HfCl3(dmp) (X = dmp, 3-dimethylaminopropyl)", "ωB97M-V": 9.29, "PBE0-D3(BJ)": 9.05, "r²SCAN-D4": 8.89, "B2GP-PLYP-D3(BJ)": 9.19}], "agreement": {"margin": 0.05, "all methods": {"on_each_member's_sign": {"agree": 47, "disagree": 0}, "on_each_pair's_order": {"agree": 971, "disagree": 41, "too_close_to_tell": 69}}, "PBE0-D3(BJ) against ωB97M-V": {"on_each_member's_sign": {"agree": 47, "disagree": 0}, "on_each_pair's_order": {"agree": 1013, "disagree": 7, "too_close_to_tell": 61}, "mean_difference": -0.273, "mean_absolute_difference_as_percent_of_the_mean_size": 2.7, "mean_absolute_difference_in_changes_between_members_as_percent_of_their_mean_size": 13.0}, "r²SCAN-D4 against ωB97M-V": {"on_each_member's_sign": {"agree": 47, "disagree": 0}, "on_each_pair's_order": {"agree": 993, "disagree": 20, "too_close_to_tell": 68}, "mean_difference": -0.477, "mean_absolute_difference_as_percent_of_the_mean_size": 4.7, "mean_absolute_difference_in_changes_between_members_as_percent_of_their_mean_size": 21.7}, "B2GP-PLYP-D3(BJ) against ωB97M-V": {"on_each_member's_sign": {"agree": 47, "disagree": 0}, "on_each_pair's_order": {"agree": 1013, "disagree": 4, "too_close_to_tell": 64}, "mean_difference": -0.00894, "mean_absolute_difference_as_percent_of_the_mean_size": 0.7, "mean_absolute_difference_in_changes_between_members_as_percent_of_their_mean_size": 8.6}, "CCSD(T) against ωB97M-V": {"on_each_member's_sign": {"agree": 23, "disagree": 0}, "on_each_pair's_order": {"agree": 237, "disagree": 2, "too_close_to_tell": 14}, "mean_difference": 0.0687, "mean_absolute_difference_as_percent_of_the_mean_size": 0.9, "mean_absolute_difference_in_changes_between_members_as_percent_of_their_mean_size": 9.3}}}, {"quantity": "the adiabatic ionisation energy, in eV", "methods_and_checks": ["Single points in PySCF, in a triple-zeta basis with diffuse functions (quadruple zeta for CCSD(T)), on ωB97X-D3(BJ) structures, with a shared spin–orbit shift and, unless the value is vertical, zero-point energy. A member may never have been made. Each ion has the lowest form that any start reached. Other isomers weren't searched for, and may lie lower. The check that follows covers only the members that are marked as within it. On 23 measured adiabatic ionisation energies of transition metals' compounds (small oxides, carbonyls, Cp compounds and three monofluorides), ωB97M-V is off by a mean of 0.22 eV (2.9%), which passes the limit of 5% that was set beforehand, as do its trends."], "members": [{"member": "HfCpCl3 (X = Cp)", "ωB97M-V": 9.32, "PBE0-D3(BJ)": 9.2, "r²SCAN-D4": 9.06, "B2GP-PLYP-D3(BJ)": 9.34}, {"member": "HfHCl3 (X = H)", "ωB97M-V": 10.73, "PBE0-D3(BJ)": 10.47, "r²SCAN-D4": 10.43, "B2GP-PLYP-D3(BJ)": 10.67, "CCSD(T)": 10.74}, {"member": "HfMeCl3 (X = Me)", "ωB97M-V": 9.82, "PBE0-D3(BJ)": 9.69, "r²SCAN-D4": 9.6, "B2GP-PLYP-D3(BJ)": 9.72, "CCSD(T)": 9.78}, {"member": "HfEtCl3 (X = Et)", "ωB97M-V": 9.09, "PBE0-D3(BJ)": 8.95, "r²SCAN-D4": 8.83, "B2GP-PLYP-D3(BJ)": 9.04, "CCSD(T)": 9.12}, {"member": "Hf(iPr)Cl3 (X = iPr, isopropyl)", "ωB97M-V": 8.58, "PBE0-D3(BJ)": 8.42, "r²SCAN-D4": 8.3, "B2GP-PLYP-D3(BJ)": 8.55, "CCSD(T)": 8.66}, {"member": "Hf(tBu)Cl3 (X = tBu, tert-butyl)", "ωB97M-V": 8.21, "PBE0-D3(BJ)": 8.04, "r²SCAN-D4": 7.93, "B2GP-PLYP-D3(BJ)": 8.2}, {"member": "Hf(CH2tBu)Cl3 (X = CH2tBu, neopentyl)", "note": "Hf(CH2tBu)Cl3⁺ has 2 new Hf–C contacts at a bonding distance (2.84, 2.85 Å) and 2 new Hf–H contacts at a bonding distance (2.30 Å). So this value isn't comparable with an intact ion's.", "ωB97M-V": 8.81, "PBE0-D3(BJ)": 8.64, "r²SCAN-D4": 8.53, "B2GP-PLYP-D3(BJ)": 8.71}, {"member": "Hf(CH2SiMe3)Cl3 (X = CH2SiMe3, trimethylsilylmethyl)", "note": "Hf(CH2SiMe3)Cl3⁺ has 2 new Hf–C contacts at a bonding distance (2.76, 2.78 Å) and 1 new Hf–Si contact at a bonding distance (2.77 Å). So this value isn't comparable with an intact ion's.", "ωB97M-V": 9.0, "PBE0-D3(BJ)": 8.83, "r²SCAN-D4": 8.73, "B2GP-PLYP-D3(BJ)": 8.91}, {"member": "Hf(CH2Ph)Cl3 (X = CH2Ph, benzyl)", "note": "Hf(CH2Ph)Cl3 has 1 further Hf–C contact at a bonding distance (2.53 Å). Hf(CH2Ph)Cl3⁺ has 1 stretched or broken Hf–C bond (3.60 Å) and 4 new Hf–C contacts at a bonding distance (2.66, 2.67 Å). So this value isn't comparable with an intact ion's.", "ωB97M-V": 7.6, "PBE0-D3(BJ)": 7.55, "r²SCAN-D4": 7.47, "B2GP-PLYP-D3(BJ)": 7.65}, {"member": "Hf(CF3)Cl3 (X = CF3, trifluoromethyl)", "note": "Hf(CF3)Cl3⁺ has 1 stretched or broken F–C bond (3.08 Å) and 1 new Hf–F contact at a bonding distance (1.86 Å). So this value isn't comparable with an intact ion's.", "ωB97M-V": 9.82, "PBE0-D3(BJ)": 9.82, "r²SCAN-D4": 9.69, "B2GP-PLYP-D3(BJ)": 9.8}, {"member": "Hf(vinyl)Cl3 (X = vinyl, vinyl)", "ωB97M-V": 9.44, "PBE0-D3(BJ)": 9.33, "r²SCAN-D4": 9.24, "B2GP-PLYP-D3(BJ)": 9.44, "CCSD(T)": 9.54}, {"member": "HfPhCl3 (X = Ph)", "ωB97M-V": 8.99, "PBE0-D3(BJ)": 8.86, "r²SCAN-D4": 8.74, "B2GP-PLYP-D3(BJ)": 8.96}, {"member": "Hf(SiH3)Cl3 (X = SiH3, silyl)", "ωB97M-V": 9.06, "PBE0-D3(BJ)": 8.88, "r²SCAN-D4": 8.82, "B2GP-PLYP-D3(BJ)": 8.92, "CCSD(T)": 9.0}, {"member": "Hf(SiMe3)Cl3 (X = SiMe3, trimethylsilyl)", "ωB97M-V": 7.98, "PBE0-D3(BJ)": 7.78, "r²SCAN-D4": 7.7, "B2GP-PLYP-D3(BJ)": 7.91}, {"member": "Hf(SiCl3)Cl3 (X = SiCl3, trichlorosilyl)", "note": "Hf(SiCl3)Cl3⁺ has 2 new Hf–Cl contacts at a bonding distance (2.69, 2.71 Å). So this value isn't comparable with an intact ion's.", "ωB97M-V": 8.63, "PBE0-D3(BJ)": 8.56, "r²SCAN-D4": 8.44, "B2GP-PLYP-D3(BJ)": 8.53}, {"member": "Hf(GeH3)Cl3 (X = GeH3, germyl)", "ωB97M-V": 8.98, "PBE0-D3(BJ)": 8.85, "r²SCAN-D4": 8.83, "B2GP-PLYP-D3(BJ)": 8.93, "CCSD(T)": 9.0}, {"member": "HfFCl3 (X = F)", "ωB97M-V": 11.5, "PBE0-D3(BJ)": 11.32, "r²SCAN-D4": 11.29, "B2GP-PLYP-D3(BJ)": 11.5, "CCSD(T)": 11.6}, {"member": "HfCl4 (X = Cl)", "ωB97M-V": 11.42, "PBE0-D3(BJ)": 11.23, "r²SCAN-D4": 11.2, "B2GP-PLYP-D3(BJ)": 11.41, "CCSD(T)": 11.51}, {"member": "HfCl3Br (X = Br)", "ωB97M-V": 10.88, "PBE0-D3(BJ)": 10.74, "r²SCAN-D4": 10.74, "B2GP-PLYP-D3(BJ)": 10.9, "CCSD(T)": 10.99}, {"member": "HfCl3I (X = I)", "ωB97M-V": 9.85, "PBE0-D3(BJ)": 9.83, "r²SCAN-D4": 9.82, "B2GP-PLYP-D3(BJ)": 9.89, "CCSD(T)": 9.94}, {"member": "HfCl3(NCO) (X = NCO, isocyanato)", "ωB97M-V": 11.07, "PBE0-D3(BJ)": 10.96, "r²SCAN-D4": 10.81, "B2GP-PLYP-D3(BJ)": 11.19, "CCSD(T)": 11.12}, {"member": "HfCl3(NH2) (X = NH2, amido)", "ωB97M-V": 9.85, "PBE0-D3(BJ)": 9.71, "r²SCAN-D4": 9.64, "B2GP-PLYP-D3(BJ)": 9.8, "CCSD(T)": 9.85}, {"member": "HfCl3(NHMe) (X = NHMe, methylamido)", "ωB97M-V": 9.05, "PBE0-D3(BJ)": 8.91, "r²SCAN-D4": 8.84, "B2GP-PLYP-D3(BJ)": 9.06, "CCSD(T)": 9.12}, {"member": "HfCl3(NHtBu) (X = NHtBu, tert-butylamido)", "ωB97M-V": 8.78, "PBE0-D3(BJ)": 8.62, "r²SCAN-D4": 8.55, "B2GP-PLYP-D3(BJ)": 8.8}, {"member": "HfCl3(NMe2) (X = NMe2, dimethylamido)", "ωB97M-V": 8.55, "PBE0-D3(BJ)": 8.41, "r²SCAN-D4": 8.34, "B2GP-PLYP-D3(BJ)": 8.58, "CCSD(T)": 8.66}, {"member": "HfCl3(NEtMe) (X = NEtMe, ethylmethylamido)", "ωB97M-V": 8.44, "PBE0-D3(BJ)": 8.31, "r²SCAN-D4": 8.24, "B2GP-PLYP-D3(BJ)": 8.49}, {"member": "HfCl3(NEt2) (X = NEt2, diethylamido)", "ωB97M-V": 8.32, "PBE0-D3(BJ)": 8.19, "r²SCAN-D4": 8.12, "B2GP-PLYP-D3(BJ)": 8.37}, {"member": "HfCl3(NiPr2) (X = NiPr2, diisopropylamido)", "ωB97M-V": 8.23, "PBE0-D3(BJ)": 8.07, "r²SCAN-D4": 8.01, "B2GP-PLYP-D3(BJ)": 8.27}, {"member": "HfCl3(NC4H8) (X = NC4H8, pyrrolidino)", "ωB97M-V": 8.23, "PBE0-D3(BJ)": 8.09, "r²SCAN-D4": 8.01, "B2GP-PLYP-D3(BJ)": 8.28}, {"member": "HfCl3(NSi2H6) (X = NSi2H6, disilylamido)", "note": "HfCl3(NSi2H6) has 1 further Hf–Si contact at a bonding distance (2.94 Å).", "ωB97M-V": 9.52, "PBE0-D3(BJ)": 9.36, "r²SCAN-D4": 9.26, "B2GP-PLYP-D3(BJ)": 9.58, "CCSD(T)": 9.63}, {"member": "HfCl3(hmds) (X = hmds, bis(trimethylsilyl)amido)", "ωB97M-V": 8.77, "PBE0-D3(BJ)": 8.54, "r²SCAN-D4": 8.41, "B2GP-PLYP-D3(BJ)": 8.85}, {"member": "HfCl3(OH) (X = OH, hydroxo)", "ωB97M-V": 11.06, "PBE0-D3(BJ)": 10.88, "r²SCAN-D4": 10.85, "B2GP-PLYP-D3(BJ)": 11.06, "CCSD(T)": 11.17}, {"member": "HfCl3(OMe) (X = OMe, methoxo)", "ωB97M-V": 10.61, "PBE0-D3(BJ)": 10.44, "r²SCAN-D4": 10.33, "B2GP-PLYP-D3(BJ)": 10.74, "CCSD(T)": 10.81}, {"member": "HfCl3(OEt) (X = OEt, ethoxo)", "ωB97M-V": 10.33, "PBE0-D3(BJ)": 10.13, "r²SCAN-D4": 10.01, "B2GP-PLYP-D3(BJ)": 10.48, "CCSD(T)": 10.56}, {"member": "HfCl3(OiPr) (X = OiPr, isopropoxo)", "ωB97M-V": 10.11, "PBE0-D3(BJ)": 9.94, "r²SCAN-D4": 9.81, "B2GP-PLYP-D3(BJ)": 10.17}, {"member": "HfCl3(OtBu) (X = OtBu, tert-butoxo)", "ωB97M-V": 9.94, "PBE0-D3(BJ)": 9.77, "r²SCAN-D4": 9.63, "B2GP-PLYP-D3(BJ)": 9.97}, {"member": "HfCl3(OCH2CF3) (X = OCH2CF3, 2,2,2-trifluoroethoxo)", "note": "HfCl3(OCH2CF3)⁺ has 1 new Hf–F contact at a bonding distance (2.23 Å). So this value isn't comparable with an intact ion's.", "ωB97M-V": 10.67, "PBE0-D3(BJ)": 10.56, "r²SCAN-D4": 10.42, "B2GP-PLYP-D3(BJ)": 10.68}, {"member": "HfCl3(OPh) (X = OPh, phenoxo)", "ωB97M-V": 8.47, "PBE0-D3(BJ)": 8.41, "r²SCAN-D4": 8.37, "B2GP-PLYP-D3(BJ)": 8.59}, {"member": "HfCl3(OSiH3) (X = OSiH3, siloxo)", "note": "In r²SCAN-D4 the adiabatic ionisation energy is above the vertical one, by up to 0.11 eV in electronic energy, which a method's own lowest structures and states couldn't give. These are single points on ωB97X-D3(BJ)'s, so at least one of the two values is poor there.", "ωB97M-V": 10.86, "PBE0-D3(BJ)": 10.69, "r²SCAN-D4": 10.6, "B2GP-PLYP-D3(BJ)": 10.86, "CCSD(T)": 10.99}, {"member": "HfCl3(OSiMe3) (X = OSiMe3, trimethylsiloxo)", "ωB97M-V": 9.59, "PBE0-D3(BJ)": 9.44, "r²SCAN-D4": 9.32, "B2GP-PLYP-D3(BJ)": 9.56}, {"member": "HfCl3(SMe) (X = SMe, methanethiolato)", "ωB97M-V": 9.23, "PBE0-D3(BJ)": 9.12, "r²SCAN-D4": 9.11, "B2GP-PLYP-D3(BJ)": 9.21, "CCSD(T)": 9.3}, {"member": "HfCl3(StBu) (X = StBu, tert-butanethiolato)", "ωB97M-V": 8.93, "PBE0-D3(BJ)": 8.8, "r²SCAN-D4": 8.78, "B2GP-PLYP-D3(BJ)": 8.91}, {"member": "HfCl3(O2CH) (X = O2CH, formato)", "ωB97M-V": 10.6, "PBE0-D3(BJ)": 10.41, "r²SCAN-D4": 10.4, "B2GP-PLYP-D3(BJ)": 10.6, "CCSD(T)": 10.71}, {"member": "HfCl3(OAc) (X = OAc, acetato)", "ωB97M-V": 10.34, "PBE0-D3(BJ)": 10.14, "r²SCAN-D4": 10.12, "B2GP-PLYP-D3(BJ)": 10.34, "CCSD(T)": 10.47}, {"member": "HfCl3(acac) (X = acac, acetylacetonato)", "ωB97M-V": 9.18, "PBE0-D3(BJ)": 9.11, "r²SCAN-D4": 9.06, "B2GP-PLYP-D3(BJ)": 9.24}, {"member": "HfCl3(Me-amd) (X = Me-amd, N,N'-dimethylacetamidinato)", "ωB97M-V": 8.29, "PBE0-D3(BJ)": 8.13, "r²SCAN-D4": 8.03, "B2GP-PLYP-D3(BJ)": 8.36}, {"member": "HfCl3(dmp) (X = dmp, 3-dimethylaminopropyl)", "ωB97M-V": 8.02, "PBE0-D3(BJ)": 7.82, "r²SCAN-D4": 7.72, "B2GP-PLYP-D3(BJ)": 7.92}], "agreement": {"margin": 0.05, "all methods": {"on_each_member's_sign": {"agree": 47, "disagree": 0}, "on_each_pair's_order": {"agree": 1018, "disagree": 10, "too_close_to_tell": 53}}, "PBE0-D3(BJ) against ωB97M-V": {"on_each_member's_sign": {"agree": 47, "disagree": 0}, "on_each_pair's_order": {"agree": 1037, "disagree": 2, "too_close_to_tell": 42}, "mean_difference": -0.145, "mean_absolute_difference_as_percent_of_the_mean_size": 1.5, "mean_absolute_difference_in_changes_between_members_as_percent_of_their_mean_size": 4.7}, "r²SCAN-D4 against ωB97M-V": {"on_each_member's_sign": {"agree": 47, "disagree": 0}, "on_each_pair's_order": {"agree": 1027, "disagree": 3, "too_close_to_tell": 51}, "mean_difference": -0.225, "mean_absolute_difference_as_percent_of_the_mean_size": 2.4, "mean_absolute_difference_in_changes_between_members_as_percent_of_their_mean_size": 6.2}, "B2GP-PLYP-D3(BJ) against ωB97M-V": {"on_each_member's_sign": {"agree": 47, "disagree": 0}, "on_each_pair's_order": {"agree": 1036, "disagree": 3, "too_close_to_tell": 42}, "mean_difference": 0.00404, "mean_absolute_difference_as_percent_of_the_mean_size": 0.5, "mean_absolute_difference_in_changes_between_members_as_percent_of_their_mean_size": 6.3}, "CCSD(T) against ωB97M-V": {"on_each_member's_sign": {"agree": 23, "disagree": 0}, "on_each_pair's_order": {"agree": 239, "disagree": 1, "too_close_to_tell": 13}, "mean_difference": 0.0804, "mean_absolute_difference_as_percent_of_the_mean_size": 0.9, "mean_absolute_difference_in_changes_between_members_as_percent_of_their_mean_size": 7.0}}}, {"quantity": "the adiabatic electron affinity, in eV", "methods_and_checks": ["Single points in PySCF, in a triple-zeta basis with diffuse functions (quadruple zeta for CCSD(T)), on ωB97X-D3(BJ) structures, with a shared spin–orbit shift and, unless the value is vertical, zero-point energy. A member may never have been made. Each ion has the lowest form that any start reached. Other isomers weren't searched for, and may lie lower. The check that follows covers only the members that are marked as within it. On 36 measured adiabatic electron affinities of transition metals' compounds (mostly oxides and carbonyls, with only two halides), ωB97M-V is off by a mean of 0.20 eV (9.8%), which passes the limit of 12% that was set beforehand, as do its trends."], "members": [{"member": "HfCpCl3 (X = Cp)", "ωB97M-V": 0.71, "PBE0-D3(BJ)": 0.7, "r²SCAN-D4": 0.71, "B2GP-PLYP-D3(BJ)": 0.61}, {"member": "HfHCl3 (X = H)", "ωB97M-V": 1.0, "PBE0-D3(BJ)": 0.98, "r²SCAN-D4": 0.99, "B2GP-PLYP-D3(BJ)": 0.9, "CCSD(T)": 0.96}, {"member": "HfMeCl3 (X = Me)", "ωB97M-V": 0.79, "PBE0-D3(BJ)": 0.75, "r²SCAN-D4": 0.76, "B2GP-PLYP-D3(BJ)": 0.71, "CCSD(T)": 0.78}, {"member": "HfEtCl3 (X = Et)", "ωB97M-V": 0.77, "PBE0-D3(BJ)": 0.73, "r²SCAN-D4": 0.74, "B2GP-PLYP-D3(BJ)": 0.68, "CCSD(T)": 0.76}, {"member": "Hf(iPr)Cl3 (X = iPr, isopropyl)", "ωB97M-V": 0.78, "PBE0-D3(BJ)": 0.74, "r²SCAN-D4": 0.75, "B2GP-PLYP-D3(BJ)": 0.68, "CCSD(T)": 0.77}, {"member": "Hf(tBu)Cl3 (X = tBu, tert-butyl)", "ωB97M-V": 0.77, "PBE0-D3(BJ)": 0.72, "r²SCAN-D4": 0.73, "B2GP-PLYP-D3(BJ)": 0.66}, {"member": "Hf(CH2tBu)Cl3 (X = CH2tBu, neopentyl)", "ωB97M-V": 0.81, "PBE0-D3(BJ)": 0.77, "r²SCAN-D4": 0.79, "B2GP-PLYP-D3(BJ)": 0.71}, {"member": "Hf(CH2SiMe3)Cl3 (X = CH2SiMe3, trimethylsilylmethyl)", "ωB97M-V": 0.84, "PBE0-D3(BJ)": 0.79, "r²SCAN-D4": 0.8, "B2GP-PLYP-D3(BJ)": 0.74}, {"member": "Hf(CH2Ph)Cl3 (X = CH2Ph, benzyl)", "note": "Hf(CH2Ph)Cl3 has 1 further Hf–C contact at a bonding distance (2.53 Å). Hf(CH2Ph)Cl3⁻ has 1 new Hf–C contact at a bonding distance (2.39 Å). So this value isn't comparable with an intact ion's.", "ωB97M-V": 1.02, "PBE0-D3(BJ)": 1.11, "r²SCAN-D4": 1.13, "B2GP-PLYP-D3(BJ)": 0.95}, {"member": "Hf(CF3)Cl3 (X = CF3, trifluoromethyl)", "ωB97M-V": 1.6, "PBE0-D3(BJ)": 1.52, "r²SCAN-D4": 1.53, "B2GP-PLYP-D3(BJ)": 1.5}, {"member": "Hf(vinyl)Cl3 (X = vinyl, vinyl)", "ωB97M-V": 0.93, "PBE0-D3(BJ)": 0.9, "r²SCAN-D4": 0.93, "B2GP-PLYP-D3(BJ)": 0.82, "CCSD(T)": 0.91}, {"member": "HfPhCl3 (X = Ph)", "ωB97M-V": 0.98, "PBE0-D3(BJ)": 0.94, "r²SCAN-D4": 0.96, "B2GP-PLYP-D3(BJ)": 0.85}, {"member": "Hf(SiH3)Cl3 (X = SiH3, silyl)", "ωB97M-V": 1.38, "PBE0-D3(BJ)": 1.34, "r²SCAN-D4": 1.34, "B2GP-PLYP-D3(BJ)": 1.24, "CCSD(T)": 1.32}, {"member": "Hf(SiMe3)Cl3 (X = SiMe3, trimethylsilyl)", "ωB97M-V": 1.15, "PBE0-D3(BJ)": 1.09, "r²SCAN-D4": 1.11, "B2GP-PLYP-D3(BJ)": 1.02}, {"member": "Hf(SiCl3)Cl3 (X = SiCl3, trichlorosilyl)", "ωB97M-V": 2.02, "PBE0-D3(BJ)": 1.97, "r²SCAN-D4": 1.97, "B2GP-PLYP-D3(BJ)": 1.88}, {"member": "Hf(GeH3)Cl3 (X = GeH3, germyl)", "ωB97M-V": 1.42, "PBE0-D3(BJ)": 1.37, "r²SCAN-D4": 1.38, "B2GP-PLYP-D3(BJ)": 1.28, "CCSD(T)": 1.36}, {"member": "HfFCl3 (X = F)", "ωB97M-V": 1.01, "PBE0-D3(BJ)": 0.98, "r²SCAN-D4": 0.99, "B2GP-PLYP-D3(BJ)": 0.94, "CCSD(T)": 1.0}, {"member": "HfCl4 (X = Cl)", "ωB97M-V": 1.18, "PBE0-D3(BJ)": 1.12, "r²SCAN-D4": 1.12, "B2GP-PLYP-D3(BJ)": 1.07, "CCSD(T)": 1.14}, {"member": "HfCl3Br (X = Br)", "ωB97M-V": 1.23, "PBE0-D3(BJ)": 1.17, "r²SCAN-D4": 1.16, "B2GP-PLYP-D3(BJ)": 1.11, "CCSD(T)": 1.18}, {"member": "HfCl3I (X = I)", "ωB97M-V": 1.34, "PBE0-D3(BJ)": 1.26, "r²SCAN-D4": 1.25, "B2GP-PLYP-D3(BJ)": 1.17, "CCSD(T)": 1.25}, {"member": "HfCl3(NCO) (X = NCO, isocyanato)", "ωB97M-V": 1.19, "PBE0-D3(BJ)": 1.15, "r²SCAN-D4": 1.14, "B2GP-PLYP-D3(BJ)": 1.11, "CCSD(T)": 1.19}, {"member": "HfCl3(NH2) (X = NH2, amido)", "ωB97M-V": 0.68, "PBE0-D3(BJ)": 0.63, "r²SCAN-D4": 0.65, "B2GP-PLYP-D3(BJ)": 0.62, "CCSD(T)": 0.71}, {"member": "HfCl3(NHMe) (X = NHMe, methylamido)", "ωB97M-V": 0.64, "PBE0-D3(BJ)": 0.6, "r²SCAN-D4": 0.62, "B2GP-PLYP-D3(BJ)": 0.56, "CCSD(T)": 0.66}, {"member": "HfCl3(NHtBu) (X = NHtBu, tert-butylamido)", "ωB97M-V": 0.61, "PBE0-D3(BJ)": 0.57, "r²SCAN-D4": 0.59, "B2GP-PLYP-D3(BJ)": 0.5}, {"member": "HfCl3(NMe2) (X = NMe2, dimethylamido)", "ωB97M-V": 0.6, "PBE0-D3(BJ)": 0.6, "r²SCAN-D4": 0.62, "B2GP-PLYP-D3(BJ)": 0.5, "CCSD(T)": 0.57}, {"member": "HfCl3(NEtMe) (X = NEtMe, ethylmethylamido)", "ωB97M-V": 0.6, "PBE0-D3(BJ)": 0.59, "r²SCAN-D4": 0.61, "B2GP-PLYP-D3(BJ)": 0.49}, {"member": "HfCl3(NEt2) (X = NEt2, diethylamido)", "ωB97M-V": 0.64, "PBE0-D3(BJ)": 0.62, "r²SCAN-D4": 0.64, "B2GP-PLYP-D3(BJ)": 0.52}, {"member": "HfCl3(NiPr2) (X = NiPr2, diisopropylamido)", "ωB97M-V": 0.61, "PBE0-D3(BJ)": 0.6, "r²SCAN-D4": 0.63, "B2GP-PLYP-D3(BJ)": 0.49}, {"member": "HfCl3(NC4H8) (X = NC4H8, pyrrolidino)", "ωB97M-V": 0.59, "PBE0-D3(BJ)": 0.57, "r²SCAN-D4": 0.6, "B2GP-PLYP-D3(BJ)": 0.48}, {"member": "HfCl3(NSi2H6) (X = NSi2H6, disilylamido)", "note": "HfCl3(NSi2H6) has 1 further Hf–Si contact at a bonding distance (2.94 Å).", "ωB97M-V": 1.0, "PBE0-D3(BJ)": 0.95, "r²SCAN-D4": 0.99, "B2GP-PLYP-D3(BJ)": 0.87, "CCSD(T)": 0.98}, {"member": "HfCl3(hmds) (X = hmds, bis(trimethylsilyl)amido)", "ωB97M-V": 0.91, "PBE0-D3(BJ)": 0.87, "r²SCAN-D4": 0.91, "B2GP-PLYP-D3(BJ)": 0.79}, {"member": "HfCl3(OH) (X = OH, hydroxo)", "ωB97M-V": 0.66, "PBE0-D3(BJ)": 0.64, "r²SCAN-D4": 0.66, "B2GP-PLYP-D3(BJ)": 0.59, "CCSD(T)": 0.65}, {"member": "HfCl3(OMe) (X = OMe, methoxo)", "ωB97M-V": 0.62, "PBE0-D3(BJ)": 0.6, "r²SCAN-D4": 0.62, "B2GP-PLYP-D3(BJ)": 0.53, "CCSD(T)": 0.6}, {"member": "HfCl3(OEt) (X = OEt, ethoxo)", "ωB97M-V": 0.62, "PBE0-D3(BJ)": 0.59, "r²SCAN-D4": 0.61, "B2GP-PLYP-D3(BJ)": 0.52, "CCSD(T)": 0.6}, {"member": "HfCl3(OiPr) (X = OiPr, isopropoxo)", "ωB97M-V": 0.61, "PBE0-D3(BJ)": 0.58, "r²SCAN-D4": 0.6, "B2GP-PLYP-D3(BJ)": 0.52}, {"member": "HfCl3(OtBu) (X = OtBu, tert-butoxo)", "ωB97M-V": 0.61, "PBE0-D3(BJ)": 0.57, "r²SCAN-D4": 0.6, "B2GP-PLYP-D3(BJ)": 0.51}, {"member": "HfCl3(OCH2CF3) (X = OCH2CF3, 2,2,2-trifluoroethoxo)", "ωB97M-V": 0.95, "PBE0-D3(BJ)": 0.91, "r²SCAN-D4": 0.93, "B2GP-PLYP-D3(BJ)": 0.87}, {"member": "HfCl3(OPh) (X = OPh, phenoxo)", "ωB97M-V": 0.93, "PBE0-D3(BJ)": 0.91, "r²SCAN-D4": 0.94, "B2GP-PLYP-D3(BJ)": 0.85}, {"member": "HfCl3(OSiH3) (X = OSiH3, siloxo)", "ωB97M-V": 0.87, "PBE0-D3(BJ)": 0.83, "r²SCAN-D4": 0.86, "B2GP-PLYP-D3(BJ)": 0.77, "CCSD(T)": 0.85}, {"member": "HfCl3(OSiMe3) (X = OSiMe3, trimethylsiloxo)", "ωB97M-V": 0.72, "PBE0-D3(BJ)": 0.66, "r²SCAN-D4": 0.69, "B2GP-PLYP-D3(BJ)": 0.63}, {"member": "HfCl3(SMe) (X = SMe, methanethiolato)", "ωB97M-V": 1.05, "PBE0-D3(BJ)": 1.01, "r²SCAN-D4": 1.01, "B2GP-PLYP-D3(BJ)": 0.93, "CCSD(T)": 1.01}, {"member": "HfCl3(StBu) (X = StBu, tert-butanethiolato)", "ωB97M-V": 1.1, "PBE0-D3(BJ)": 1.06, "r²SCAN-D4": 1.05, "B2GP-PLYP-D3(BJ)": 0.96}, {"member": "HfCl3(O2CH) (X = O2CH, formato)", "ωB97M-V": 1.03, "PBE0-D3(BJ)": 0.97, "r²SCAN-D4": 0.99, "B2GP-PLYP-D3(BJ)": 0.95, "CCSD(T)": 1.02}, {"member": "HfCl3(OAc) (X = OAc, acetato)", "ωB97M-V": 0.88, "PBE0-D3(BJ)": 0.81, "r²SCAN-D4": 0.83, "B2GP-PLYP-D3(BJ)": 0.8, "CCSD(T)": 0.87}, {"member": "HfCl3(acac) (X = acac, acetylacetonato)", "ωB97M-V": 1.66, "PBE0-D3(BJ)": 1.75, "r²SCAN-D4": 1.81, "B2GP-PLYP-D3(BJ)": 1.63}, {"member": "HfCl3(Me-amd) (X = Me-amd, N,N'-dimethylacetamidinato)", "ωB97M-V": 0.49, "PBE0-D3(BJ)": 0.59, "r²SCAN-D4": 0.66, "B2GP-PLYP-D3(BJ)": 0.52}, {"member": "HfCl3(dmp) (X = dmp, 3-dimethylaminopropyl)", "ωB97M-V": 0.38, "PBE0-D3(BJ)": 0.32, "r²SCAN-D4": 0.33, "B2GP-PLYP-D3(BJ)": 0.23}], "agreement": {"margin": 0.05, "all methods": {"on_each_member's_sign": {"agree": 47, "disagree": 0}, "on_each_pair's_order": {"agree": 894, "disagree": 5, "too_close_to_tell": 182}}, "PBE0-D3(BJ) against ωB97M-V": {"on_each_member's_sign": {"agree": 47, "disagree": 0}, "on_each_pair's_order": {"agree": 915, "disagree": 0, "too_close_to_tell": 166}, "mean_difference": -0.0315, "mean_absolute_difference_as_percent_of_the_mean_size": 4.7, "mean_absolute_difference_in_changes_between_members_as_percent_of_their_mean_size": 9.5}, "r²SCAN-D4 against ωB97M-V": {"on_each_member's_sign": {"agree": 47, "disagree": 0}, "on_each_pair's_order": {"agree": 905, "disagree": 5, "too_close_to_tell": 171}, "mean_difference": -0.0138, "mean_absolute_difference_as_percent_of_the_mean_size": 3.8, "mean_absolute_difference_in_changes_between_members_as_percent_of_their_mean_size": 12.7}, "B2GP-PLYP-D3(BJ) against ωB97M-V": {"on_each_member's_sign": {"agree": 47, "disagree": 0}, "on_each_pair's_order": {"agree": 925, "disagree": 0, "too_close_to_tell": 156}, "mean_difference": -0.1, "mean_absolute_difference_as_percent_of_the_mean_size": 11.1, "mean_absolute_difference_in_changes_between_members_as_percent_of_their_mean_size": 9.4}, "CCSD(T) against ωB97M-V": {"on_each_member's_sign": {"agree": 23, "disagree": 0}, "on_each_pair's_order": {"agree": 220, "disagree": 0, "too_close_to_tell": 33}, "mean_difference": -0.023, "mean_absolute_difference_as_percent_of_the_mean_size": 2.9, "mean_absolute_difference_in_changes_between_members_as_percent_of_their_mean_size": 9.6}}}, {"quantity": "the peak of the total cross section for ionisation by electrons, in Å²", "methods_and_checks": ["The binary-encounter-Bethe (BEB) model, on PySCF's Hartree–Fock orbitals with its threshold moved to DFT's ionisation energy, or on G₀W₀'s levels from ωB97X-D3(BJ). Both have core potentials beyond Ne. On 1 measured peak cross section of a transition metal's compound, BEB on Hartree–Fock's levels is off by 0.30 Å² (2.0%), but that is too few to judge."], "members": [{"member": "HfCpCl3 (X = Cp)", "BEB on Hartree–Fock's levels": 22.6, "BEB on G₀W₀'s levels": 25.7}, {"member": "HfHCl3 (X = H)", "BEB on Hartree–Fock's levels": 12.9, "BEB on G₀W₀'s levels": 14.4}, {"member": "HfMeCl3 (X = Me)", "BEB on Hartree–Fock's levels": 15.4, "BEB on G₀W₀'s levels": 17.4}, {"member": "HfEtCl3 (X = Et)", "BEB on Hartree–Fock's levels": 17.9, "BEB on G₀W₀'s levels": 20.3}, {"member": "Hf(iPr)Cl3 (X = iPr, isopropyl)", "BEB on Hartree–Fock's levels": 20.5, "BEB on G₀W₀'s levels": 23.2}, {"member": "Hf(tBu)Cl3 (X = tBu, tert-butyl)", "BEB on Hartree–Fock's levels": 22.9, "BEB on G₀W₀'s levels": 26.0}, {"member": "Hf(CH2tBu)Cl3 (X = CH2tBu, neopentyl)", "BEB on Hartree–Fock's levels": 25.2, "BEB on G₀W₀'s levels": 28.8}, {"member": "Hf(CH2SiMe3)Cl3 (X = CH2SiMe3, trimethylsilylmethyl)", "BEB on Hartree–Fock's levels": 26.6, "BEB on G₀W₀'s levels": 30.3}, {"member": "Hf(CH2Ph)Cl3 (X = CH2Ph, benzyl)", "note": "Hf(CH2Ph)Cl3 has 1 further Hf–C contact at a bonding distance (2.53 Å).", "BEB on Hartree–Fock's levels": 27.0, "BEB on G₀W₀'s levels": 31.0}, {"member": "Hf(CF3)Cl3 (X = CF3, trifluoromethyl)", "BEB on Hartree–Fock's levels": 15.7, "BEB on G₀W₀'s levels": 18.2}, {"member": "Hf(vinyl)Cl3 (X = vinyl, vinyl)", "BEB on Hartree–Fock's levels": 17.0, "BEB on G₀W₀'s levels": 19.3}, {"member": "HfPhCl3 (X = Ph)", "BEB on Hartree–Fock's levels": 24.5, "BEB on G₀W₀'s levels": 28.0}, {"member": "Hf(SiH3)Cl3 (X = SiH3, silyl)", "BEB on Hartree–Fock's levels": 16.8, "BEB on G₀W₀'s levels": 18.9}, {"member": "Hf(SiMe3)Cl3 (X = SiMe3, trimethylsilyl)", "BEB on Hartree–Fock's levels": 24.6, "BEB on G₀W₀'s levels": 27.8}, {"member": "Hf(SiCl3)Cl3 (X = SiCl3, trichlorosilyl)", "BEB on Hartree–Fock's levels": 23.5, "BEB on G₀W₀'s levels": 26.8}, {"member": "Hf(GeH3)Cl3 (X = GeH3, germyl)", "BEB on Hartree–Fock's levels": 16.9, "BEB on G₀W₀'s levels": 19.0}, {"member": "HfFCl3 (X = F)", "BEB on Hartree–Fock's levels": 12.8, "BEB on G₀W₀'s levels": 14.5}, {"member": "HfCl4 (X = Cl)", "BEB on Hartree–Fock's levels": 15.4, "BEB on G₀W₀'s levels": 17.0}, {"member": "HfCl3Br (X = Br)", "BEB on Hartree–Fock's levels": 16.0, "BEB on G₀W₀'s levels": 17.9}, {"member": "HfCl3I (X = I)", "BEB on Hartree–Fock's levels": 17.3, "BEB on G₀W₀'s levels": 19.1}, {"member": "HfCl3(NCO) (X = NCO, isocyanato)", "BEB on Hartree–Fock's levels": 15.9, "BEB on G₀W₀'s levels": 18.1}, {"member": "HfCl3(NH2) (X = NH2, amido)", "BEB on Hartree–Fock's levels": 15.0, "BEB on G₀W₀'s levels": 16.9}, {"member": "HfCl3(NHMe) (X = NHMe, methylamido)", "BEB on Hartree–Fock's levels": 17.4, "BEB on G₀W₀'s levels": 19.7}, {"member": "HfCl3(NHtBu) (X = NHtBu, tert-butylamido)", "BEB on Hartree–Fock's levels": 24.6, "BEB on G₀W₀'s levels": 28.0}, {"member": "HfCl3(NMe2) (X = NMe2, dimethylamido)", "BEB on Hartree–Fock's levels": 19.8, "BEB on G₀W₀'s levels": 22.5}, {"member": "HfCl3(NEtMe) (X = NEtMe, ethylmethylamido)", "BEB on Hartree–Fock's levels": 22.2, "BEB on G₀W₀'s levels": 25.2}, {"member": "HfCl3(NEt2) (X = NEt2, diethylamido)", "BEB on Hartree–Fock's levels": 24.7, "BEB on G₀W₀'s levels": 28.0}, {"member": "HfCl3(NiPr2) (X = NiPr2, diisopropylamido)", "BEB on Hartree–Fock's levels": 29.5, "BEB on G₀W₀'s levels": 33.7}, {"member": "HfCl3(NC4H8) (X = NC4H8, pyrrolidino)", "BEB on Hartree–Fock's levels": 23.9, "BEB on G₀W₀'s levels": 27.2}, {"member": "HfCl3(NSi2H6) (X = NSi2H6, disilylamido)", "note": "HfCl3(NSi2H6) has 1 further Hf–Si contact at a bonding distance (2.94 Å).", "BEB on Hartree–Fock's levels": 21.6, "BEB on G₀W₀'s levels": 24.4}, {"member": "HfCl3(hmds) (X = hmds, bis(trimethylsilyl)amido)", "BEB on Hartree–Fock's levels": 36.5, "BEB on G₀W₀'s levels": 41.9}, {"member": "HfCl3(OH) (X = OH, hydroxo)", "BEB on Hartree–Fock's levels": 14.0, "BEB on G₀W₀'s levels": 15.9}, {"member": "HfCl3(OMe) (X = OMe, methoxo)", "BEB on Hartree–Fock's levels": 16.6, "BEB on G₀W₀'s levels": 18.6}, {"member": "HfCl3(OEt) (X = OEt, ethoxo)", "BEB on Hartree–Fock's levels": 19.0, "BEB on G₀W₀'s levels": 21.3}, {"member": "HfCl3(OiPr) (X = OiPr, isopropoxo)", "BEB on Hartree–Fock's levels": 21.4, "BEB on G₀W₀'s levels": 24.1}, {"member": "HfCl3(OtBu) (X = OtBu, tert-butoxo)", "BEB on Hartree–Fock's levels": 23.8, "BEB on G₀W₀'s levels": 26.8}, {"member": "HfCl3(OCH2CF3) (X = OCH2CF3, 2,2,2-trifluoroethoxo)", "BEB on Hartree–Fock's levels": 19.3, "BEB on G₀W₀'s levels": 22.2}, {"member": "HfCl3(OPh) (X = OPh, phenoxo)", "BEB on Hartree–Fock's levels": 25.1, "BEB on G₀W₀'s levels": 28.9}, {"member": "HfCl3(OSiH3) (X = OSiH3, siloxo)", "BEB on Hartree–Fock's levels": 17.4, "BEB on G₀W₀'s levels": 19.5}, {"member": "HfCl3(OSiMe3) (X = OSiMe3, trimethylsiloxo)", "BEB on Hartree–Fock's levels": 24.9, "BEB on G₀W₀'s levels": 28.0}, {"member": "HfCl3(SMe) (X = SMe, methanethiolato)", "BEB on Hartree–Fock's levels": 18.5, "BEB on G₀W₀'s levels": 21.0}, {"member": "HfCl3(StBu) (X = StBu, tert-butanethiolato)", "BEB on Hartree–Fock's levels": 25.8, "BEB on G₀W₀'s levels": 29.5}, {"member": "HfCl3(O2CH) (X = O2CH, formato)", "BEB on Hartree–Fock's levels": 16.1, "BEB on G₀W₀'s levels": 18.4}, {"member": "HfCl3(OAc) (X = OAc, acetato)", "BEB on Hartree–Fock's levels": 18.4, "BEB on G₀W₀'s levels": 21.1}, {"member": "HfCl3(acac) (X = acac, acetylacetonato)", "BEB on Hartree–Fock's levels": 25.3, "BEB on G₀W₀'s levels": 29.4}, {"member": "HfCl3(Me-amd) (X = Me-amd, N,N'-dimethylacetamidinato)", "BEB on Hartree–Fock's levels": 25.8, "BEB on G₀W₀'s levels": 29.6}, {"member": "HfCl3(dmp) (X = dmp, 3-dimethylaminopropyl)", "BEB on Hartree–Fock's levels": 27.3, "BEB on G₀W₀'s levels": 31.3}], "agreement": {"BEB on G₀W₀'s levels against BEB on Hartree–Fock's levels": {"on_each_member's_sign": {"agree": 47, "disagree": 0}, "on_each_pair's_order": {"agree": 1062, "disagree": 8, "too_close_to_tell": 11}, "mean_difference": 2.84, "mean_absolute_difference_as_percent_of_the_mean_size": 13.6, "mean_absolute_difference_in_changes_between_members_as_percent_of_their_mean_size": 16.8}}}, {"quantity": "the mean static electronic polarisability, in Å³", "methods_and_checks": ["ωB97M-V without its VV10 term, in PySCF, with all electrons in x2c-TZVPPall and diffuse functions. The polarisability is the electronic part alone, from the dipole in small static fields. The check that follows covers only the members that are marked as within it. On 16 measured polarisabilities (of hydrides, halides, three metallocenes and OsO4), ωB97M-V is off by a mean of 0.31 Å³ (3.6%), which passes the limit of 6% that was set beforehand, as do its trends."], "members": [{"member": "HfCpCl3 (X = Cp)", "ωB97M-V": 19.1}, {"member": "HfHCl3 (X = H)", "ωB97M-V": 12.2}, {"member": "HfMeCl3 (X = Me)", "ωB97M-V": 14.0}, {"member": "HfEtCl3 (X = Et)", "ωB97M-V": 15.8}, {"member": "Hf(iPr)Cl3 (X = iPr, isopropyl)", "ωB97M-V": 17.7}, {"member": "Hf(tBu)Cl3 (X = tBu, tert-butyl)", "ωB97M-V": 19.5}, {"member": "Hf(CH2tBu)Cl3 (X = CH2tBu, neopentyl)", "ωB97M-V": 21.2}, {"member": "Hf(CH2SiMe3)Cl3 (X = CH2SiMe3, trimethylsilylmethyl)", "ωB97M-V": 23.0}, {"member": "Hf(CH2Ph)Cl3 (X = CH2Ph, benzyl)", "note": "Hf(CH2Ph)Cl3 has 1 further Hf–C contact at a bonding distance (2.53 Å).", "ωB97M-V": 23.8}, {"member": "Hf(CF3)Cl3 (X = CF3, trifluoromethyl)", "ωB97M-V": 14.2}, {"member": "Hf(vinyl)Cl3 (X = vinyl, vinyl)", "ωB97M-V": 15.8}, {"member": "HfPhCl3 (X = Ph)", "ωB97M-V": 22.7}, {"member": "Hf(SiH3)Cl3 (X = SiH3, silyl)", "ωB97M-V": 17.1}, {"member": "Hf(SiMe3)Cl3 (X = SiMe3, trimethylsilyl)", "ωB97M-V": 22.4}, {"member": "Hf(SiCl3)Cl3 (X = SiCl3, trichlorosilyl)", "ωB97M-V": 22.2}, {"member": "Hf(GeH3)Cl3 (X = GeH3, germyl)", "ωB97M-V": 17.6}, {"member": "HfFCl3 (X = F)", "ωB97M-V": 11.7}, {"member": "HfCl4 (X = Cl)", "ωB97M-V": 13.9}, {"member": "HfCl3Br (X = Br)", "ωB97M-V": 15.0}, {"member": "HfCl3I (X = I)", "ωB97M-V": 17.0}, {"member": "HfCl3(NCO) (X = NCO, isocyanato)", "ωB97M-V": 15.4}, {"member": "HfCl3(NH2) (X = NH2, amido)", "ωB97M-V": 13.3}, {"member": "HfCl3(NHMe) (X = NHMe, methylamido)", "ωB97M-V": 15.2}, {"member": "HfCl3(NHtBu) (X = NHtBu, tert-butylamido)", "ωB97M-V": 20.6}, {"member": "HfCl3(NMe2) (X = NMe2, dimethylamido)", "ωB97M-V": 17.2}, {"member": "HfCl3(NEtMe) (X = NEtMe, ethylmethylamido)", "ωB97M-V": 18.9}, {"member": "HfCl3(NEt2) (X = NEt2, diethylamido)", "ωB97M-V": 20.7}, {"member": "HfCl3(NiPr2) (X = NiPr2, diisopropylamido)", "ωB97M-V": 24.0}, {"member": "HfCl3(NC4H8) (X = NC4H8, pyrrolidino)", "ωB97M-V": 20.1}, {"member": "HfCl3(NSi2H6) (X = NSi2H6, disilylamido)", "note": "HfCl3(NSi2H6) has 1 further Hf–Si contact at a bonding distance (2.94 Å).", "ωB97M-V": 20.5}, {"member": "HfCl3(hmds) (X = hmds, bis(trimethylsilyl)amido)", "ωB97M-V": 30.5}, {"member": "HfCl3(OH) (X = OH, hydroxo)", "ωB97M-V": 12.5}, {"member": "HfCl3(OMe) (X = OMe, methoxo)", "ωB97M-V": 14.6}, {"member": "HfCl3(OEt) (X = OEt, ethoxo)", "ωB97M-V": 16.4}, {"member": "HfCl3(OiPr) (X = OiPr, isopropoxo)", "ωB97M-V": 18.2}, {"member": "HfCl3(OtBu) (X = OtBu, tert-butoxo)", "ωB97M-V": 20.0}, {"member": "HfCl3(OCH2CF3) (X = OCH2CF3, 2,2,2-trifluoroethoxo)", "ωB97M-V": 16.5}, {"member": "HfCl3(OPh) (X = OPh, phenoxo)", "ωB97M-V": 23.4}, {"member": "HfCl3(OSiH3) (X = OSiH3, siloxo)", "ωB97M-V": 16.3}, {"member": "HfCl3(OSiMe3) (X = OSiMe3, trimethylsiloxo)", "ωB97M-V": 21.5}, {"member": "HfCl3(SMe) (X = SMe, methanethiolato)", "ωB97M-V": 16.9}, {"member": "HfCl3(StBu) (X = StBu, tert-butanethiolato)", "ωB97M-V": 22.7}, {"member": "HfCl3(O2CH) (X = O2CH, formato)", "ωB97M-V": 14.1}, {"member": "HfCl3(OAc) (X = OAc, acetato)", "ωB97M-V": 16.1}, {"member": "HfCl3(acac) (X = acac, acetylacetonato)", "ωB97M-V": 22.6}, {"member": "HfCl3(Me-amd) (X = Me-amd, N,N'-dimethylacetamidinato)", "ωB97M-V": 21.6}, {"member": "HfCl3(dmp) (X = dmp, 3-dimethylaminopropyl)", "ωB97M-V": 22.0}]}]}